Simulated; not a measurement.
{"formula": "Y2NpO6", "space_group": "P4_2/mnm", "property": "Mössbauer parameters", "of": {"nucleus": "237Np"}, "method": {"name": "r²SCAN", "program": "dft", "known_error": "In our tests its isomer shifts missed 6 measured ones by 6 mm/s on average, of a range of 92."}, "notes": ["The parameters are for atoms at rest. They are calculated with harder PAW data than usual. Velocities are for the γ ray of 59.54 keV. They are calculated without the U, on the structure and in the magnetic order that r²SCAN+U gave. The coupling is eQVzz, for the ground level's tabulated quadrupole moment Q of +3886 mb (Stone, IAEA, INDC(NDS)-0833, 2021).", "The isomer shift is against NpAl₂, from the density at the nucleus by a straight line that is fitted to the measured shifts of 6 sites. So few sites, of which only one is in a metal, make the known error itself unsure. The one of Np(VI) was missed by 16 mm/s when it was left out of the fit. We haven't compared this nucleus's calculated couplings with measured ones.", "Spin–orbit coupling is left out, which can move the gradients at and beside Np. In our tests it moved some heavy elements' by next to nothing, and Bi's in Bi₂Se₃ by over half.", "The gradients are those of the magnetic state, whose order, uneven filling of the orbitals or slight distortion can give a site a gradient or an asymmetry that the structure's symmetry forbids.", "The line was fitted to shifts from −57 to +35 mm/s, so one outside that range may be further off.", "The remaining notes are on the crystal's structure and ground state.", "The ground state's moments on neptunium are the spins alone, without the orbital moments that spin–orbit coupling brings. The real moments on neptunium, and their order, may be quite different, or they may vanish.", "With spin–orbit coupling a gap in r²SCAN+U is usually too narrow, so it needn't be nearer the real one than the gap without.", "r²SCAN+U can choose the wrong magnetic order, or give one to a crystal that really has none."], "caution": "The crystal's structure or ground state is in some doubt; see the notes after the results.", "values": {"sites": {"Np": {"isomer_shift_mm_per_s": -61, "quadrupole_coupling_mm_per_s": null}}}, "structure": {"cell": {"a": 5.046, "c": 10.356}, "sites": [["Y", "4e", 0, 0, 0.3339], ["Np", "2a", 0, 0, 0], ["O", "4f", 0.2908, 0.2908, 0], ["O", "8j", 0.3148, 0.3148, 0.3455]], "relaxed_in": "r²SCAN+U (U = 1 eV on Np)", "starting_structure": "a calculated one from the Alexandria database"}, "ground_state": {"method": "r²SCAN+U", "program": "dft", "energy_above_hull_meV_per_atom": 6, "magnetic_order": "antiferromagnetic", "kind_of_order_is_decided_in_this_method": false}, "notes_on_the_results": {"notes": ["At Np the calculation gives a quadrupole coupling eQVzz of +89.95 mm/s, from Vzz = +46.0 at right angles to c and η = 0.82, with Vzz in 10²¹ V/m².", "No quadrupole coupling is given as a value, since the f shell may be partly filled, and this calculation can't be relied on for which of its orbitals are filled.", "No hyperfine field is given, since at Np it usually comes mostly from the 5f electrons' orbital moment, which needs spin–orbit coupling.", "The remaining notes are on the crystal's structure and ground state.", "The magnetic order is undecided, since the lowest states are too close to rank with confidence.", "The gap depends on the order: in r²SCAN+U and on the same k-points, another state, with a net moment of 1.0 μB per formula unit, has a gap that is 0.09 eV narrower.", "The electrons with a U may settle in several states, and this is the lowest that a search found in this cell.", "The ground state's band edges weren't searched for again with spin–orbit coupling, so its gap with that may be too wide."]}, "run_times": {"this_property": ["r²SCAN single point, 2 runs (36 atoms, spin-polarised): 73 s (24 k-points) and 92 s (72 k-points) on 16 vCPUs (Intel Xeon).", "r²SCAN single point with electric field gradients (36 atoms, 72 k-points, spin-polarised, 800 eV cutoff): 8.9 min on 16 vCPUs (Intel Xeon).", "Together these used 3.1 vCPU-hours."]}}